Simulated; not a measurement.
{"formula": "Bi2SbAs3", "space_group": "Pmmn", "property": "plasma frequency and Fermi velocity", "method": {"name": "r²SCAN+rVV10", "program": "The DFT code and BoltzTraP2 26.3.1", "known_error": "In our tests on 28 metals, its plasma frequencies missed the measured ones by 13% in the median and were mostly too high, most of all in the magnets Fe and FeSn, at 1.7 and 2.6 times the measured."}, "caution": "Some of these results are doubtful; see the notes after them.", "structure": {"origin_choice": 2, "cell": {"a": 4.17, "b": 12.58, "c": 5.94}, "sites": [["Bi", "4e", 0.25, 0.5822, 0.2404], ["Sb", "2a", 0.25, 0.25, 0.2688], ["As", "2a", 0.25, 0.25, 0.7291], ["As", "4e", 0.25, 0.5904, 0.7579]], "relaxed_in": "r²SCAN+rVV10", "starting_structure": "a calculated one from the Alexandria database"}, "values": {"plasma_frequency_eV": null, "rms_fermi_velocity_1e5_m_per_s": null, "resistivity_times_mean_free_path_1e-16_ohm_m2": null}, "ground_state": {"method": "r²SCAN+rVV10", "program": "dft", "energy_above_hull_meV_per_atom": 61, "magnetic_order": "none"}, "notes_on_the_results": {"notes": ["The sums over the Fermi surface are at 300 K, without spin–orbit coupling. The plasma frequency is Drude's, unscreened. All electrons are taken to have one mean free path λ, which isn't calculated. Correlations that make electrons heavier are left out. The figures below failed a check, so they are only a guide, and aren't given as values.", "The plasma frequency is 3.05 eV along b, 2.74 along a and 1.81 along c, with a root mean square of 2.59. The root-mean-square velocity is 6.96 × 10⁵ m/s. On their own k-mesh, these sums have 0.14 states per eV and atom at the Fermi level.", "The resistivity times λ is 44.1 × 10⁻¹⁶ Ω m² along b, 51.0 along a and 98.5 along c, with a harmonic mean of 57.2.", "These figures aren't quite converged: between the two densest k-meshes that were used, the lowest, the middle and the highest plasma frequency differ by 0.04, 0.11 and 0.15 eV, and their root mean square by 4%.", "These figures fail our check of the slopes at some points, where the interpolated ones are about 7% too shallow."]}, "run_times": {"this_property": ["r²SCAN+rVV10 single point with band energies, 26 runs (12 atoms, 140 k-points): from 11 s (bands at 56 k-points) to 76 s (bands at 1,513 k-points) on 16 vCPUs (AMD EPYC), summing to 21 min.", "BoltzTraP2, band interpolation and Boltzmann transport, 5 runs (12 atoms): from 6 s (7 bands, 56 irreducible k-points) to 33 s (10 bands, 2,032 irreducible k-points) on 4 vCPUs (AMD EPYC), summing to 69 s.", "BoltzTraP2, band interpolation and Boltzmann transport, 2 runs (12 atoms, 10 bands): 98 s (5,584 irreducible k-points) and 15 min (15,136 irreducible k-points) on 32 vCPUs (Intel Xeon).", "Together these used 14 vCPU-hours."]}}